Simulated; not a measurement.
{"formula": "Mn3SiC", "space_group": "Cmcm", "property": "plasma frequency and Fermi velocity", "method": {"name": "r²SCAN", "program": "The DFT code and BoltzTraP2 26.3.1", "known_error": "In our tests on 28 metals, its plasma frequencies missed the measured ones by 13% in the median and were mostly too high, most of all in the magnets Fe and FeSn, at 1.7 and 2.6 times the measured."}, "notes": ["BoltzTraP2 interpolated the bands from 339 irreducible k-points. The sums over the Fermi surface are at 300 K, without spin–orbit coupling. The plasma frequency is Drude's, unscreened. All electrons are taken to have one mean free path λ, which isn't calculated. Correlations that make electrons heavier are left out.", "These are the figures of the magnetic order that is given, and can change much with that order.", "The remaining notes are on the crystal's structure and ground state.", "r²SCAN can give a metal moments that are too large, or that the real one lacks, and can choose the wrong order."], "values": {"plasma_frequency_eV": 3.22, "rms_fermi_velocity_1e5_m_per_s": 3.48, "resistivity_times_mean_free_path_1e-16_ohm_m2": 18.1, "lowest_plasma_frequency_eV": 2.37, "highest_plasma_frequency_eV": 3.77, "resistivity_times_mean_free_path_along_best_axis_1e-16_ohm_m2": 13.2, "resistivity_times_mean_free_path_along_worst_axis_1e-16_ohm_m2": 30.5, "spin_polarisation_of_current_percent": 11}, "structure": {"cell": {"a": 2.898, "b": 9.942, "c": 7.57}, "sites": [["Mn", "4c", 0, 0.0494, 0.25], ["Mn", "8f", 0, 0.3656, 0.0403], ["Si", "4c", 0, 0.7473, 0.25], ["C", "4a", 0, 0, 0]], "relaxed_in": "r²SCAN", "starting_structure": "a calculated one, made by putting other elements into a structure from the Materials Project or the Crystallography Open Database and relaxing it with the learned potential PET-OMat"}, "ground_state": {"method": "r²SCAN", "program": "dft", "energy_above_hull_meV_per_atom": 0, "magnetic_order": "ferromagnetic"}, "notes_on_the_results": {"notes": ["The plasma frequency is 3.77 eV along a, 3.35 along b and 2.37 along c, with a root mean square of 3.22.", "The resistivity times λ is 13.2 × 10⁻¹⁶ Ω m² along a, 17.6 along b and 30.5 along c, with a harmonic mean of 18.1.", "The mean plasma frequency is 2.39 eV for the majority spin and 2.15 eV for the minority spin, which add in squares. In these sums the two spins have 0.11 and 0.25 states per eV and atom, with root-mean-square velocities of 4.66 and 2.80 × 10⁵ m/s. With one relaxation time, the current's spin polarisation is 11%, in favour of the majority spin."]}, "run_times": {"this_property": ["r²SCAN single point with band energies, 3 runs (10 atoms, 864 k-points, spin-polarised): from 14 s (bands at 339 k-points) to 35 s (bands at 320 k-points) on 16 vCPUs, summing to 74 s.", "BoltzTraP2, band interpolation and Boltzmann transport, 2 runs (10 atoms, 12 bands): 5 s (134 irreducible k-points) and 6 s (339 irreducible k-points) on 4 vCPUs (AMD EPYC).", "Together these used 20 vCPU-minutes."]}}